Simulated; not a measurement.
{"formula": "NaZr2AsTe2", "space_group": "R-3m", "property": "optical response and colour of a metal", "method": {"name": "r²SCAN+rVV10", "program": "dft", "known_error": "In our tests on 21 metals, its reflectance near 633 nm missed the measured one by 4 percentage points in the median, but by 19 to 28 in copper, TiN and AuAl₂, and in an earlier test by 38 in VN."}, "notes": ["The spectrum is that of independent particles, without local fields or spin–orbit coupling. The free electrons' damping isn't calculated, but taken as 0.1 eV. The transitions between bands are smeared by 0.1 eV, and their lifetimes, which would smooth peaks and dips, are left out.", "A reflectance is a flat surface's at normal incidence, and the colour is that of its mirror reflection in daylight. They and ε are means over polarisations. The film is free-standing and has that mean ε, and the sunlight is AM1.5G. The sphere is far smaller than the wavelength, and a value for a range is a mean over photon energy.", "The lowest plasmon is taken as the first energy at which ε₁ rises through zero with an ε₂ under 2, or under 5 if that zero is sharp. The strongest peak of energy loss can lie far higher."], "values": {"unscreened_plasma_energy_of_free_electrons_eV": 3.07, "least_unscreened_plasma_energy_over_polarisations_eV": 0.9, "polarisation_of_plasmon_and_onset": "across c", "lowest_plasmon_eV": 1.34, "interband_onset_eV": null, "width_of_clear_window_above_plasmon_eV": 0.0, "reflectance_percent": {"450 nm": 33, "550 nm": 33, "633 nm": 33, "650 nm": 31}, "permittivity_at_633_nm": {"ε1": 10, "ε2": 8.6}, "interband_ε2": {"0.5 eV": 24, "0.75 eV": 5.5, "1 eV": 1.9, "1.25 eV": 1.4, "1.5 eV": 4.2, "2 eV": 9.2, "3 eV": 7.6, "5 eV": 7.7}, "colour_CIELAB": {"L*": 64, "a*": 1, "b*": 0, "C*": 1}, "sunlight_absorbed_by_an_opaque_piece_percent": 59, "daylight_through_a_10_nm_film_percent": 42, "width_of_hyperbolic_range_eV": 0.93, "absorption_of_a_small_sphere_in_water_um2_per_um3": {"400 to 700 nm": 11, "700 to 1350 nm": 12}, "mean_interband_ε2_from_800_to_2500_nm": 5.1}, "structure": {"cell": {"a": 4.007, "c": 32.237}, "sites": [["Na", "3a", 0, 0, 0], ["Zr", "6c", 0, 0, 0.1235], ["As", "3b", 0, 0, 0.5], ["Te", "6c", 0, 0, 0.2672]], "relaxed_in": "r²SCAN+rVV10", "starting_structure": "a calculated one from the Open Quantum Materials Database"}, "ground_state": {"method": "r²SCAN+rVV10", "program": "dft", "energy_above_hull_meV_per_atom": 0, "magnetic_order": "none"}, "notes_on_the_results": {"notes": ["The free electrons' plasma energy is 3.07 eV (3.7 across c and 0.9 along c). The plasmon is given for light polarised across c, where the crystal conducts best. With the transitions between bands, the lowest plasmon lies at 1.34 eV, where that polarisation's ε₁ rises through zero and ε₂, with the free electrons' part, is 1.8. By axis, the lowest plasmons are: 1.34 eV across c and none under 8 eV (a zero at 0.19 eV is too damped) along c.", "Up to 8 eV, the mean ε₂ of the transitions between bands has local peaks of 10 at 2.1 eV and 13 at 3.8 eV. For light polarised across c, the ε₂ of the transitions between bands is already over 1 at 0.3 eV, the lowest energy that is looked at, so no onset is given. It is over 1 at the plasmon, so no clear window, in which it would stay under 1, opens there.", "At 633 nm, by axis, ε is 5.5 + 5.4i across c and 19 + 15i along c. Depending on the polarisation, it reflects 26% across c and 46% along c, a contrast of 20 points.", "Between 0.5 and 5 eV, a small sphere of it in water absorbs with its most prominent peak at 1.23 eV, where its cross-section for each volume is 48 μm² per μm³ and ε is −3.5 + 1.8i for the polarisation that absorbs most. The sphere's plasmon needs ε₁ near −3.5 and a small ε₂.", "From 0.35 eV to 1.28 eV the crystal is hyperbolic: ε₁ is negative for one polarisation and positive for another, and in both larger in size than ε₂. The loss matters least at 0.96 eV, where ε is −15 + 4.2i across c and 15 + 1.3i along c. Its lower end is set by the negative ε₁, and just beyond it ε is −111 + 114i across c. Its upper end is set by the negative ε₁, and just beyond it ε is −1.5 + 1.7i across c."]}, "run_times": {"this_property": ["r²SCAN+rVV10 single point with independent-particle optics (6 atoms, 432 k-points, 52 empty bands): 18 min on 4 vCPUs (AMD EPYC)."]}}